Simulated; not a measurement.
{"formula": "ZrGeO4", "space_group": "I4_1/amd", "property": "surface energy and band edges", "of": {"face": "(1 1 0)", "termination": "2 O, with ZrGe at 0.89 Å beneath it as cut"}, "method": {"name": "r²SCAN on a slab, with HSE06 for the band edges that are marked so", "program": "dft", "known_error": "In our tests on ten faces, ionisation energies were on average 0.4 eV off in HSE06 and 0.8 in r²SCAN, and up to 1.1 and 1.7 too low (MgO), and seven faces' affinities 0.3 and 0.4 eV off on average, and up to 0.9 and 1.2; the surface energy is untested."}, "notes": ["The band edges are the crystal's own, and leave out the face's states in the gap.", "The cut breaks 13.4 Zr–O (2.13 Å) bonds per nm², for the two new faces together.", "The slab is bare and stoichiometric. A learned potential (PET-OMat) chose its cut and starting positions, from which r²SCAN relaxed it, with its middle held. A reconstruction may have been missed.", "The remaining notes are on the crystal's structure and ground state.", "The gap in r²SCAN is typically 20 to 30% too narrow, by our tests."], "caution": "The crystal's structure or ground state is in some doubt; see the notes after the results.", "values": {"surface_energy_J_per_m2": 1.28, "ionisation_energy_eV": 8.38, "electron_affinity_eV": 3.26, "ionisation_energy_hse06_eV": 9.22, "electron_affinity_hse06_eV": 2.9, "gap_at_face_eV": 4.46, "filled_surface_states_above_valence_top_eV": 0.29, "empty_surface_states_below_conduction_bottom_eV": 0.37, "tensile_surface_stress_averaged_over_directions_N_per_m": 2.9, "outer_atoms_move_out_from_slab_middle_A": {"O": 0.08}}, "structure": {"origin_choice": 2, "cell": {"a": 6.712, "c": 6.276}, "sites": [["Zr", "4a", 0, 0.75, 0.125], ["Ge", "4b", 0, 0.25, 0.375], ["O", "16h", 0, 0.0626, 0.1828]], "relaxed_in": "r²SCAN", "starting_structure": "a calculated one from the Open Quantum Materials Database", "slab": {"atoms": 60, "thickness_A": 23.7, "surface_cell": {"a": 5.69, "b": 5.69, "gamma": 113.1}}}, "ground_state": {"method": "r²SCAN", "program": "dft", "energy_above_hull_meV_per_atom": 20, "magnetic_order": "none"}, "notes_on_the_results": {"notes": ["The remaining notes are on the crystal's structure and ground state.", "The crystal lies 20 meV per atom above another structure of this formula, a measured one (COD 1542115) in space group I4_1/a."]}, "run_times": {"this_property": ["The learned potential PET-OMat, first guess at the structure, which DFT may not use (12 atoms): 9 s on 4 vCPUs (AMD EPYC).", "The learned potential PET-OMat, screening and relaxations of candidate slabs, 3 runs (at most 128 atoms): from 88 s (1 face) to 9.6 min (13 faces) on 16 vCPUs (AMD EPYC), summing to 13 min.", "r²SCAN relaxation in a fixed cell, 6 runs (9 k-points, cell with vacuum): from 10 s (36 atoms, 5 steps) to 21 s (60 atoms, 5 steps) on 16 vCPUs, summing to 88 s.", "r²SCAN single point, 7 runs: from 5 s (12 atoms, 96 k-points) to 25 s (48 atoms, 12 k-points, cell with vacuum) on 4 vCPUs (AMD EPYC), summing to 1.7 min.", "r²SCAN single point, 5 runs (cell with vacuum): from 13 s (36 atoms, 16 k-points) to 24 s (72 atoms, 12 k-points) on 16 vCPUs (AMD EPYC), summing to 85 s.", "r²SCAN single point with band energies, 3 runs (cell with vacuum): from 33 s (60 atoms, 16 k-points, bands at 24 k-points) to 46 s (60 atoms, 16 k-points, bands at 38 k-points) on 16 vCPUs (AMD EPYC), summing to 2.0 min.", "r²SCAN single point with band energies, 2 runs (12 atoms, bands at 1 k-point): 3 s (32 k-points) and 3 s (45 k-points) on 4 vCPUs (AMD EPYC).", "HSE06 single point with band energies (12 atoms, 32 k-points, bands at 1 k-point): 8 s on 16 vCPUs (AMD EPYC).", "HSE06 single point, 3 runs (cell with vacuum): from 31 s (36 atoms, 9 k-points) to 42 s (48 atoms, 4 k-points) on 16 vCPUs (AMD EPYC), summing to 1.9 min.", "Together these used 5.5 vCPU-hours.", "These runs were for 3 cuts of its faces together."]}}